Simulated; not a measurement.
{"reaction": "GaMe2Cl + HF → GaMeFCl + CH4", "what": "Exchange of Me in chlorodimethylgallium with HF, in the gas", "ligands": {"Me": "methyl"}, "about": "Each species is calculated as one uncharged molecule in vacuum, in its lowest form found, whatever its form in a real solid, liquid or vapour. Molecules are chosen to fill series, and some have never been made.", "series": ["Exchange of Me in MMe2Cl with HF, in the gas", "Exchange of Me in GaMe2Z with HF, in the gas", "Exchange of Me in GaMe2Cl with a co-reactant, in the gas"], "method": {"program": "The DFT code, in Gaussian basis sets, with all electrons and scalar relativity (X2C).", "structures": "Shapes, conformers and spins were searched with the learned potential OrbMol-v2. The lowest few of each spin were then relaxed in PBE0-D3(BJ), which also gave the harmonic vibrations. That used x2c-TZVPPall on C and H, and the energies' basis on other atoms.", "energies": "Single points on those structures, each with a search for lower electronic states, in x2c-TZVPPall (quadruple zeta from K on) with added diffuse functions, and with no counterpoise correction. Open shells are unrestricted, and so is a singlet where that lowers it. Each species has the spin that is lowest in ωB97M-V, which is the main method. ωB97M(2) is a double hybrid.", "CCSD(T)": "On restricted Hartree–Fock orbitals, in x2c-TZVPPall, plus MP2's change on going to x2c-QZVPPall with added diffuse functions. Hf to Hg instead have cc-pwCVTZ-PP and cc-pwCVQZ-PP, with core potentials. The valence is correlated, with any shells just under it, and the rest is frozen. It isn't extrapolated to a complete basis.", "thermal_terms": "An ideal gas at 1 bar, of rigid rotors with PBE0-D3(BJ)'s unscaled harmonic vibrations. The entropy of modes under about 100 cm⁻¹ is damped by Grimme's formula. Only one conformer counts, so entropies and free energies of floppy molecules are rough. All the methods share these terms, and the spin–orbit shift.", "charges_and_bond_orders": "Intrinsic charges and spin populations come from the DFT code's own form of intrinsic atomic orbitals, and bond orders are Wiberg–Mayer indices in similar orbitals.", "spin_orbit_coupling": "Only degenerate radicals' first-order lowering is counted, from their PBE0 orbitals, or for a free atom from the DFT code's built-in PBE atom."}, "check_against_measurements": "On 30 measured exchange enthalpies (nearly all the mean, per ligand, of replacing all of a centre's halides, methyls or hydrides with HF or water), ωB97M-V is off by a mean of 5 kJ/mol (11%), and passes the marks that were set beforehand. Its changes between like molecules are 19% off, and 58 of the 58 clear ones have the right sign. The other methods' mean errors are PBE0-D3(BJ) 15% on 32, r²SCAN-D4 10% on 32, ωB97M(2) 9.7%, CCSD(T) 7.6%. Cases that the two ωB97M functionals were probably fitted to don't count for those.", "check_of_the_search": "Of 139 random reactions that were searched again, with 2.5 times the effort and other random starts, 0 of 263 species and 2 of 32 saddles came out over 4 kJ/mol lower. The largest fall in a barrier was 41 kJ/mol (13%). The reaction enthalpies moved by a mean of 0.1 kJ/mol (0.04%). That leaves out 1 whose repeat hadn't ended.", "products_less_reactants": {"enthalpy_at_298_K_kJ_per_mol": {"ωB97M-V": -94.0, "PBE0-D3(BJ)": -89.8, "r²SCAN-D4": -102.0, "ωB97M(2)": -96.6, "CCSD(T)": -91.0}, "agreement": "The 5 values agree on its sign. They span 12 kJ/mol, or 13% of ωB97M-V's.", "its_parts_kJ_per_mol": {"ωB97M-V electronic energy": -97.0, "spin–orbit shift": 0.0, "PBE0-D3(BJ) zero-point energy": 4.7, "heating to 298 K": -1.8}, "PBE0-D3(BJ)_entropy_at_298_K_J_per_mol_K": 2, "ωB97M-V_Gibbs_energy_at_1_bar_kJ_per_mol": {"298 K": -95, "500 K": -95, "700 K": -96}, "D3(BJ)_dispersion's_part_of_PBE0's_value_kJ_per_mol": 3.6}, "barrier": {"path": "One step, in the reactant's spin, in which one molecule of the co-reactant binds to the centre, and passes a hydrogen to the leaving ligand's donor atom. No other mechanism was searched, and one may be faster. Any complex of the two reactants isn't calculated here. Where a Lewis acid meets a base such as NH3 or H2O, the barrier from their complex can be higher by 100 kJ/mol or more.", "search": "It's the lowest found in 16 tries with the learned potential OrbMol-v2, refined in PBE0-D3(BJ). It was followed downhill to both sides in PBE0-D3(BJ) too.", "check_against_measurements": "This kind of step is unchecked, as the check had no such case. A check on 9 measured activation energies (of β-hydride elimination from alkyls of B, Al and Ga, and of the decay of SiH4, Si2H6 and GeH4) missed its marks, as only 5 gave a saddle in PBE0. With ωB97M-V added for such saddles, 9 of the same cases give one, and ωB97M-V is off by a mean of 10 kJ/mol (6.3%), and most on Si2H6, whose saddle lies under its products. Its changes between like molecules are 83% off, and too few are clear for a verdict.", "from_the_separate_reactants_to_the_saddle_without_tunnelling": {"enthalpy_at_298_K_kJ_per_mol": {"ωB97M-V": 36.1, "PBE0-D3(BJ)": 29.8, "r²SCAN-D4": 16.3, "ωB97M(2)": 39.6, "CCSD(T)": 44.5}, "agreement": "The 5 values agree on its sign. They span 28 kJ/mol, or 78% of ωB97M-V's.", "its_parts_kJ_per_mol": {"ωB97M-V electronic energy": 43.1, "spin–orbit shift": 0.0, "PBE0-D3(BJ) zero-point energy": -1.8, "heating to 298 K": -5.3}, "PBE0-D3(BJ)_entropy_at_298_K_J_per_mol_K": -137, "ωB97M-V_Gibbs_energy_at_1_bar_kJ_per_mol": {"298 K": 77, "500 K": 105, "700 K": 133}, "D3(BJ)_dispersion's_part_of_PBE0's_value_kJ_per_mol": -5.0}, "saddle_in_PBE0-D3(BJ)": {"imaginary_wavenumber_cm⁻¹": 1051, "breaking": [{"bond": "F–H", "length_Å": 1.155, "order": 0.37}, {"bond": "Ga–C", "length_Å": 2.129, "order": 0.49}], "forming": [{"bond": "C–H", "length_Å": 1.427, "order": 0.36}, {"bond": "Ga–F", "length_Å": 2.01, "order": 0.31}], "moving_hydrogen's_intrinsic_charge_e": 0.38, "centre's_intrinsic_charge_e": 1.0, "atoms_Å": "Ga 0.000 0.000 0.000; C 0.032 -1.075 -1.605; H -0.969 -1.441 -1.831; H 0.373 -0.464 -2.441; H 0.705 -1.922 -1.480; C -0.099 -0.964 1.895; H -0.119 -2.036 1.705; H -1.109 -0.596 2.094; H 0.422 -0.807 2.849; Cl -1.002 1.893 0.128; F 1.831 0.268 0.785; H 1.087 -0.300 1.462"}}, "rates": {"method": "Transition-state theory for this one path, with no tunnelling or recrossing, for a free precursor molecule in 100 Pa of the co-reactant. It's capped where the step or its reverse would outrun the collisions of hard spheres 5 Å across. Where the two bind by over about 90 kJ/mol, most of the precursor can be held as their complex, and reacts more slowly than this. It's the forward rate alone, in the high-pressure limit, so a small molecule at a reactor's pressure can be far slower, and a surface far faster. The rates aren't checked against measurements, and an error of 10 kJ/mol changes one 8-fold at 300 °C. The methods share their entropies, whose error can be tenfold too, and isn't in the spread.", "200 °C": {"log10_of_the_rate_per_s": {"ωB97M-V": -1.2, "PBE0-D3(BJ)": -0.5, "r²SCAN-D4": 1.0, "ωB97M(2)": -1.6, "CCSD(T)": -2.1}, "spread_across_methods_in_powers_of_ten": 3.1, "in_ωB97M-V": {"set_by": "the saddle", "ΔH_kJ_per_mol": 35, "log10_of_the_prefactor_of_exp(−ΔH/RT)_per_s": 2.7}}, "300 °C": {"log10_of_the_rate_per_s": {"ωB97M-V": -0.4, "PBE0-D3(BJ)": 0.1, "r²SCAN-D4": 1.4, "ωB97M(2)": -0.8, "CCSD(T)": -1.2}, "spread_across_methods_in_powers_of_ten": 2.6, "in_ωB97M-V": {"set_by": "the saddle", "ΔH_kJ_per_mol": 35, "log10_of_the_prefactor_of_exp(−ΔH/RT)_per_s": 2.8}}, "400 °C": {"log10_of_the_rate_per_s": {"ωB97M-V": 0.1, "PBE0-D3(BJ)": 0.6, "r²SCAN-D4": 1.6, "ωB97M(2)": -0.2, "CCSD(T)": -0.6}, "spread_across_methods_in_powers_of_ten": 2.2, "in_ωB97M-V": {"set_by": "the saddle", "ΔH_kJ_per_mol": 35, "log10_of_the_prefactor_of_exp(−ΔH/RT)_per_s": 2.9}}}, "species": [{"species": "GaMe2Cl", "name": "chlorodimethylgallium", "formula": "C2H6ClGa", "spin": "singlet", "starts_relaxed": {"by the learned potential": 16, "by DFT, until clearly higher": 1}, "in_PBE0-D3(BJ)": {"bonds_to_the_centre": [{"ligand": "Me", "count": 2, "distances_Å": {"Ga–C": 1.942}, "bond_order": 0.88, "relaxed_force_constant_N_per_m": 244, "ligand's_intrinsic_charge_e": -0.28}, {"ligand": "Cl", "count": 1, "distances_Å": {"Ga–Cl": 2.169}, "bond_order": 0.94, "relaxed_force_constant_N_per_m": 205, "ligand's_intrinsic_charge_e": -0.37}], "angles_degrees": {"C–Ga–C": [133], "C–Ga–Cl": [113]}, "centre's_charge_e": {"intrinsic": 0.92, "Bader": 1.39}, "dipole_moment_D": 2.95, "highest_filled_level_eV": -7.84, "orbital_gap_eV": 6.94, "zero_point_energy_kJ_per_mol": 191.0, "entropy_at_298_K_J_per_mol_K": 356, "strongest_harmonic_infrared_bands_[cm⁻¹,km/mol]": [[383, 60], [619, 42], [750, 32], [786, 71], [1230, 17]], "atoms_Å": "Ga 0.000 0.000 0.000; C 0.459 -0.712 -1.748; H -0.442 -0.772 -2.360; H 1.148 -0.028 -2.246; H 0.916 -1.699 -1.684; C 0.182 -0.686 1.807; H 0.639 -1.675 1.826; H -0.803 -0.737 2.275; H 0.790 0.001 2.398; Cl -0.910 1.967 -0.086"}}, {"species": "HF", "name": "hydrogen fluoride", "formula": "HF", "smiles": "F", "spin": "singlet"}, {"species": "GaMeFCl", "name": "chlorofluoro(methyl)gallium", "formula": "CH3ClFGa", "spin": "singlet", "starts_relaxed": {"by the learned potential": 24, "by DFT, until clearly higher": 3}, "in_PBE0-D3(BJ)": {"bonds_to_the_centre": [{"ligand": "Me", "count": 1, "distances_Å": {"Ga–C": 1.926}, "bond_order": 0.9, "relaxed_force_constant_N_per_m": 256, "ligand's_intrinsic_charge_e": -0.24}, {"ligand": "F", "count": 1, "distances_Å": {"Ga–F": 1.743}, "bond_order": 0.69, "relaxed_force_constant_N_per_m": 405, "ligand's_intrinsic_charge_e": -0.56}, {"ligand": "Cl", "count": 1, "distances_Å": {"Ga–Cl": 2.124}, "bond_order": 0.99, "relaxed_force_constant_N_per_m": 246, "ligand's_intrinsic_charge_e": -0.32}], "angles_degrees": {"C–Ga–Cl": [127], "C–Ga–F": [122], "Cl–Ga–F": [112]}, "centre's_charge_e": {"intrinsic": 1.12, "Bader": 1.62}, "dipole_moment_D": 3.25, "highest_filled_level_eV": -9.02, "orbital_gap_eV": 7.93, "zero_point_energy_kJ_per_mol": 103.1, "entropy_at_298_K_J_per_mol_K": 346, "strongest_harmonic_infrared_bands_[cm⁻¹,km/mol]": [[413, 53], [598, 28], [688, 94], [749, 24], [782, 42]], "atoms_Å": "Ga 0.000 0.000 0.000; C -0.051 -1.510 -1.194; H -0.805 -1.355 -1.964; H 0.927 -1.657 -1.650; H -0.313 -2.401 -0.623; F 1.486 0.529 0.743; Cl -1.650 1.195 0.599"}}, {"species": "CH4", "name": "methane", "formula": "CH4", "smiles": "C", "spin": "singlet"}], "run_times": ["search over shapes, conformers and spins, with the learned potential OrbMol-v2, 4 runs (2 to 10 atoms): 10 to 30 s each on 4 vCPUs (AMD EPYC).", "PBE0-D3(BJ) relaxations and vibrations, in the DFT code, 4 runs (2 to 10 atoms): 4 to 142 s each on 4 vCPUs (AMD EPYC).", "single points in four functionals, with PBE0's charges and bond orders, in the DFT code, 5 runs (2 to 12 atoms): 9 to 101 s each on 4 vCPUs (AMD EPYC).", "CCSD(T) in a triple-zeta basis, and MP2 in a quadruple-zeta one, in the DFT code, 2 runs (7 to 10 atoms): 25 to 34 s each on 8 vCPUs (AMD EPYC).", "CCSD(T) in a triple-zeta basis, and MP2 in a quadruple-zeta one, in the DFT code, 2 runs (2 to 5 atoms): 3 to 5 s each on 4 vCPUs (AMD EPYC).", "search for the saddle point, with the learned potential OrbMol-v2 (12 atoms): 195 s on 4 vCPUs (AMD EPYC).", "PBE0-D3(BJ) saddle search and vibrations, in the DFT code (12 atoms): 331 s on 4 vCPUs (AMD EPYC).", "CCSD(T) in a triple-zeta basis, and MP2 in a quadruple-zeta one, in the DFT code (12 atoms): 44 s on 16 vCPUs (AMD EPYC)."]}